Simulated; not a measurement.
{"series": "7.93 guests per nm² at the asymmetric 61.9° boundary (1 -5 5)/(-7 -1 1) (Σ17) of CoSi2 (fluorite)", "what_changes": "the guest", "about": "These values are gathered from the members' own records, and the series may have further members that aren't given here. A pair of members is compared in the methods that have both. The methods disagree on it if two put it in opposite orders, each by more than any stated margin, and it's otherwise too close to tell if one is within that margin. Signs are counted likewise. A percentage is null where the mean size is within the margin. Agreement between methods doesn't show that they're right.", "quantities": [{"quantity": "the added specific resistance at 300 K, in fΩ m²", "methods_and_checks": ["Plane-wave DFT, of one flat boundary in a small repeat, which r²SCAN relaxed from learned potentials' proposals. Clean, it has about 3.0 fΩ m² in r²SCAN. A resistance is from the Landauer transmission, and leaves out the perfect crystals' ballistic one. We found no usable measurement of what a known amount of an impurity adds to a boundary's resistance. On elemental metals' clean boundaries this method missed its lab check, as in earlier studies, since real polycrystals resisted up to several times as much. These energies haven't been compared with measurements."], "members": [{"member": "Co in place of Si", "note": "The added resistance includes any change of the host's own form, which wasn't told apart from the guests' effect. Fewer than two of the independent searches ended on a form that r²SCAN puts within 0.03 J/m² of this one, so a lower one may well exist. Moments lower the cell with its guests by 0.09 eV in r²SCAN (with up to 0.6 μB). Not every method gains by them, so they may be a functional's error. The energy takes that state, unrelaxed, but the structure and the resistance are those of the higher state without spin. Moments lower the guest's cell of the bulk by 0.32 eV in r²SCAN (with up to 1.7 μB) and 0.05 eV in RPBE (with up to 1.2 μB). Not every method gains by them, so they may be a functional's error. The energy takes that state, unrelaxed, but the structure and the resistance are those of the higher state without spin. In r²SCAN, PBEsol and LAK: a crystal's potential in the slab strays from its bulk's by over 0.15 eV somewhere, so the slab may be too short.", "r²SCAN": 0.44, "PBEsol": 0.48, "LAK": 0.43}, {"member": "Si in place of Co", "note": "The added resistance includes any change of the host's own form, which wasn't told apart from the guests' effect. Fewer than two of the independent searches ended on a form that r²SCAN puts within 0.03 J/m² of this one, so a lower one may well exist. The disturbed atoms spread over 12 Å, which leaves on average only 4 Å of undisturbed crystal between one boundary and the next, so thicker grains may give other values. In r²SCAN, PBEsol and LAK: a crystal's potential in the slab strays from its bulk's by over 0.15 eV somewhere, so the slab may be too short.", "r²SCAN": -0.11, "PBEsol": -0.2, "LAK": -0.02}], "agreement": {"margin": 0.05, "all methods": {"on_each_member's_sign": {"agree": 1, "disagree": 0, "too_close_to_tell": 1}, "on_each_pair's_order": {"agree": 1, "disagree": 0}}, "PBEsol against r²SCAN": {"on_each_member's_sign": {"agree": 2, "disagree": 0}, "on_each_pair's_order": {"agree": 1, "disagree": 0}, "mean_difference": -0.025, "mean_absolute_difference_as_percent_of_the_mean_size": 23.6, "mean_absolute_difference_in_changes_between_members_as_percent_of_their_mean_size": 23.6}, "LAK against r²SCAN": {"on_each_member's_sign": {"agree": 1, "disagree": 0, "too_close_to_tell": 1}, "on_each_pair's_order": {"agree": 1, "disagree": 0}, "mean_difference": 0.04, "mean_absolute_difference_as_percent_of_the_mean_size": 18.2, "mean_absolute_difference_in_changes_between_members_as_percent_of_their_mean_size": 18.2}}}, {"quantity": "the segregation energy from the bulk, in eV for each guest, which favours the boundary if negative", "methods_and_checks": ["Plane-wave DFT, of one flat boundary in a small repeat, which r²SCAN relaxed from learned potentials' proposals. Clean, it has about 3.0 fΩ m² in r²SCAN. A resistance is from the Landauer transmission, and leaves out the perfect crystals' ballistic one. We found no usable measurement of what a known amount of an impurity adds to a boundary's resistance. On elemental metals' clean boundaries this method missed its lab check, as in earlier studies, since real polycrystals resisted up to several times as much. These energies haven't been compared with measurements."], "members": [{"member": "Co in place of Si", "note": "The added resistance includes any change of the host's own form, which wasn't told apart from the guests' effect. Fewer than two of the independent searches ended on a form that r²SCAN puts within 0.03 J/m² of this one, so a lower one may well exist. Moments lower the cell with its guests by 0.09 eV in r²SCAN (with up to 0.6 μB). Not every method gains by them, so they may be a functional's error. The energy takes that state, unrelaxed, but the structure and the resistance are those of the higher state without spin. Moments lower the guest's cell of the bulk by 0.32 eV in r²SCAN (with up to 1.7 μB) and 0.05 eV in RPBE (with up to 1.2 μB). Not every method gains by them, so they may be a functional's error. The energy takes that state, unrelaxed, but the structure and the resistance are those of the higher state without spin. In r²SCAN, PBEsol and LAK: a crystal's potential in the slab strays from its bulk's by over 0.15 eV somewhere, so the slab may be too short.", "r²SCAN": -1.19, "PBEsol": -1.6, "RPBE": -1.24}, {"member": "Si in place of Co", "note": "The added resistance includes any change of the host's own form, which wasn't told apart from the guests' effect. Fewer than two of the independent searches ended on a form that r²SCAN puts within 0.03 J/m² of this one, so a lower one may well exist. The disturbed atoms spread over 12 Å, which leaves on average only 4 Å of undisturbed crystal between one boundary and the next, so thicker grains may give other values. In r²SCAN, PBEsol and LAK: a crystal's potential in the slab strays from its bulk's by over 0.15 eV somewhere, so the slab may be too short.", "r²SCAN": -0.21, "PBEsol": -0.17, "RPBE": -0.23}], "agreement": {"margin": 0.1, "all methods": {"on_each_member's_sign": {"agree": 2, "disagree": 0}, "on_each_pair's_order": {"agree": 1, "disagree": 0}}, "PBEsol against r²SCAN": {"on_each_member's_sign": {"agree": 2, "disagree": 0}, "on_each_pair's_order": {"agree": 1, "disagree": 0}, "mean_difference": -0.185, "mean_absolute_difference_as_percent_of_the_mean_size": 32.1, "mean_absolute_difference_in_changes_between_members_as_percent_of_their_mean_size": 45.9}, "RPBE against r²SCAN": {"on_each_member's_sign": {"agree": 2, "disagree": 0}, "on_each_pair's_order": {"agree": 1, "disagree": 0}, "mean_difference": -0.035, "mean_absolute_difference_as_percent_of_the_mean_size": 5.0, "mean_absolute_difference_in_changes_between_members_as_percent_of_their_mean_size": 3.1}}}]}